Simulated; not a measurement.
{"formula": "Na3As", "space_group": "P6_3cm", "property": "Bader charges", "method": {"name": "r²SCAN, with Bader's analysis of the density", "program": "our DFT code", "known_error": "In our tests on over 100 crystals, our DFT code's and VASP's mean charges of an element differed by 0.01 e in the median, and by about 0.3 e at most, in perchlorates, where our DFT code's match a calculation with all the electrons."}, "notes": ["A Bader charge is not an oxidation state: in a salt it's usually smaller, and in an alloy it also counts how the atoms share the space.", "Our own script averages the atoms' charges, and gives any maximum of the density on a bond between two like atoms of a non-metal or metalloid to those atoms."], "structure": {"cell": {"a": 8.738, "c": 8.962}, "sites": [["Na", "2a", 0, 0, 0], ["Na", "4b", "1/3", "2/3", 0.0531], ["Na", "6c", 0.3074, 0, 0.2036], ["Na", "6c", 0.3563, 0, 0.866], ["As", "6c", 0.3315, 0, 0.5348]], "relaxed_in": "r²SCAN", "starting_structure": "a calculated one from the Materials Project"}, "values": {"mean_charges_e": {"Na": 0.77, "As": -2.32}, "mean_basin_volumes_Å3": {"Na": 11.6, "As": 63.8}}, "ground_state": {"method": "r²SCAN", "program": "our DFT code", "energy_above_hull_meV_per_atom": 0, "magnetic_order": "none"}, "notes_on_the_results": {"notes": ["The remaining notes are on the crystal's structure and ground state.", "At its size, the gap in r²SCAN is typically 20 to 40% too narrow, by our tests, and can be under half the real one."]}, "run_times": {"this_property": ["Our DFT code, r²SCAN single point with Bader charges (24 atoms, 5×5×5 k-mesh): 17 s on 16 vCPUs (AMD EPYC)."]}}